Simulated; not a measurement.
{"formula": "Hf8Pd3Cu", "space_group": "P4/mmm", "property": "relaxed structure and formation energy", "method": {"name": "r²SCAN", "program": "dft", "known_error": "On alloys and other crystals with few anions or none in our tests, it missed measured formation enthalpies by 0.05 eV per atom and volumes by 1.5% on average. Its competing phases and elements may have used any of our builds. Put on one zero, their energies agreed within 0.13 meV per atom in nine of ten, but about one magnetic run in fifty ended in another state."}, "notes": ["A learned potential took the relaxation's first steps, and DFT finished it. No distortion of lower symmetry was looked for, except any that an order of spins or orbitals brings, so the crystal may be unstable against one.", "The values with spin–orbit coupling rest on a further run, with no atom moved. All the others leave it out.", "The hull is built from a list of measured and predicted phases of these elements, in the same method. Most of those were relaxed by a learned potential and then loosely by DFT, which in a few left the potential's cell as it was.", "In our tests the cohesive energies of 22 transition metals missed by 0.4 eV per atom on average, and a compound carries its elements' errors in proportion.", "The states at the Fermi level are averaged over about 0.1 eV.", "A label such as Hf1 counts that element's sites, in the structure's order.", "The formation energy is relative to hcp Hf, fcc Pd (ferromagnetic in r²SCAN, unlike the real metal; the moments lower that metal by about 10 meV per Pd atom) and fcc Cu.", "Our list of phases has no other structure of this formula, so none was compared."], "values": {"formation_energy_eV_per_atom": -0.42, "energy_above_hull_meV_per_atom": 4, "cohesive_energy_eV_per_atom": 6.01, "band_gap_eV": 0.0, "states_at_fermi_level_per_eV_per_atom": 0.59, "unenhanced_sommerfeld_coefficient_mJ_per_K2_per_mol_of_atoms": 1.39, "density_g_per_cm3": 13.11, "volume_Å3_per_atom": 19.12, "magnetic_order": "none", "formation_energy_with_spin_orbit_eV_per_atom": -0.421, "band_gap_with_spin_orbit_eV": 0.0, "states_at_fermi_level_with_spin_orbit_per_eV_per_atom": 0.59, "dimensions_of_bonding": 3, "is_polar": false, "nearest_neighbours_Å": {"Hf–Cu": 2.85, "Hf–Pd": 2.87}, "neighbours": {"Hf1, Hf2 and Hf3": "4 Pd at 2.87 Å and 9 Hf at 3.05 to 3.47 Å", "Hf4": "4 Cu at 2.85 Å and 9 Hf (4 at 3.06, 4 at 3.24 and 1 at 3.38 Å)", "Pd1 and Pd2": "8 Hf at 2.87 Å and 4 Pd at 3.24 Å [distorted cuboctahedron]", "Cu": "8 Hf at 2.85 Å and 4 Cu at 3.24 Å"}, "lowest_mixture_of_other_formulas": [{"formula": "Hf2Pd", "space_group": "I4/mmm", "share_of_atoms": 0.75, "formation_energy_eV_per_atom": -0.514, "structure_is_from": "the Materials Project"}, {"formula": "Hf2Cu", "space_group": "I4/mmm", "share_of_atoms": 0.25, "formation_energy_eV_per_atom": -0.153, "structure_is_from": "the Materials Project"}], "energy_above_that_mixture_meV_per_atom": 4}, "structure": {"cell": {"a": 3.238, "c": 21.878}, "sites": [["Hf", "2g", 0, 0, 0.1716], ["Hf", "2g", 0, 0, 0.3302], ["Hf", "2h", 0.5, 0.5, 0.0794], ["Hf", "2h", 0.5, 0.5, 0.4227], ["Pd", "1a", 0, 0, 0], ["Pd", "2h", 0.5, 0.5, 0.2511], ["Cu", "1b", 0, 0, 0.5]], "relaxed_in": "r²SCAN", "before_relaxation": {"source": "a guess, made by putting other elements into another crystal's structure, and relaxing or resizing it with learned potentials", "space_group": "P4/mmm", "cell": {"a": 3.246, "c": 21.739}, "sites": [["Hf", "2g", 0, 0, 0.1723], ["Hf", "2g", 0, 0, 0.3311], ["Hf", "2h", 0.5, 0.5, 0.0793], ["Hf", "2h", 0.5, 0.5, 0.4243], ["Pd", "1a", 0, 0, 0], ["Pd", "2h", 0.5, 0.5, 0.2515], ["Cu", "1b", 0, 0, 0.5]]}}, "notes_on_the_results": {"notes": ["The relaxed crystal is itself among the listed phases, one built by analogy with a form of Zr₈Pd₃Ag.", "No lower state came from starting with parallel or opposed spins."]}, "run_times": {"relaxation_and_ground_state": ["The learned potential PET-MAD, first guess at the structure, which DFT may not use (12 atoms): 12 s on 4 vCPUs (AMD EPYC).", "r²SCAN single point, 8 runs (12 atoms): from 22 s (144 k-points, light settings) to 71 s (484 k-points) on 4 vCPUs (Intel Xeon), summing to 6.0 min.", "r²SCAN single point, 3 runs (24 atoms, spin-polarised, light settings): from 20 s (128 k-points) to 92 s (72 k-points) on 16 vCPUs, summing to 2.5 min.", "r²SCAN relaxation (12 atoms, 162 k-points, 5 steps): 10 s on 16 vCPUs (AMD EPYC).", "r²SCAN single point with band energies (12 atoms, 196 k-points, bands at 120 k-points): 31 s on 16 vCPUs (Intel Xeon).", "r²SCAN single point with density of states (12 atoms, 98 k-points, 784-point k-mesh for the density of states): 12 s on 16 vCPUs (AMD EPYC).", "r²SCAN+SOC single point with density of states (12 atoms, 98 k-points, 784-point k-mesh for the density of states): 80 s on 16 vCPUs (Intel Xeon).", "Together these used 1.7 vCPU-hours."]}}